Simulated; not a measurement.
{"formula": "La2PdAu3Zn4", "space_group": "P-4m2", "property": "optical response and colour of a metal", "method": {"name": "r²SCAN", "program": "dft", "known_error": "In our tests on 21 metals, its reflectance near 633 nm missed the measured one by 4 percentage points in the median, but by 19 to 28 in copper, TiN and AuAl₂, and in an earlier test by 38 in VN."}, "notes": ["The spectrum is that of independent particles, without local fields or spin–orbit coupling. The free electrons' damping isn't calculated, but taken as 0.1 eV. The transitions between bands are smeared by 0.1 eV, and their lifetimes, which would smooth peaks and dips, are left out.", "A reflectance is a flat surface's at normal incidence, and the colour is that of its mirror reflection in daylight. They and ε are means over polarisations. The film is free-standing and has that mean ε, and the sunlight is AM1.5G. The sphere is far smaller than the wavelength, and a value for a range is a mean over photon energy.", "r²SCAN puts the filled d bands of Au too high, so any transitions from them begin too low, in a true metal by some tenths of an eV. r²SCAN misplaces the f levels of La, so the transitions from or to them are unreliable.", "The lowest plasmon is taken as the first energy at which ε₁ rises through zero with an ε₂ under 2, or under 5 if that zero is sharp. The strongest peak of energy loss can lie far higher. Over 8 eV ε₁ often grazes zero, so the plasmon can be many eV wide, and another zero could have counted. Its energy hasn't been tested against measurement."], "structure": {"cell": {"a": 4.468, "c": 10.196}, "sites": [["La", "2g", 0, 0.5, 0.2451], ["Pd", "1a", 0, 0, 0], ["Au", "1b", 0.5, 0.5, 0], ["Au", "2g", 0, 0.5, 0.6315], ["Zn", "1c", 0.5, 0.5, 0.5], ["Zn", "1d", 0, 0, 0.5], ["Zn", "2g", 0, 0.5, 0.8793]], "relaxed_in": "r²SCAN", "starting_structure": "a calculated one from the Alexandria database"}, "values": {"unscreened_plasma_energy_of_free_electrons_eV": 4.29, "least_unscreened_plasma_energy_over_polarisations_eV": 3.13, "polarisation_of_plasmon_and_onset": "across c", "lowest_plasmon_eV": 11.11, "interband_onset_eV": null, "reflectance_percent": {"450 nm": 57, "550 nm": 58, "633 nm": 63, "650 nm": 65}, "permittivity_at_633_nm": {"ε1": -8.0, "ε2": 11}, "interband_ε2": {"0.5 eV": 96, "0.75 eV": 66, "1 eV": 43, "1.25 eV": 27, "1.5 eV": 17, "2 eV": 11, "3 eV": 5.8, "5 eV": 6.6}, "plasmonic_quality_−ε1/ε2_at_633_nm": 0.7, "colour_CIELAB": {"L*": 81, "a*": 0, "b*": 1, "C*": 1}, "sunlight_absorbed_by_an_opaque_piece_percent": 31, "daylight_through_a_10_nm_film_percent": 33, "width_of_hyperbolic_range_eV": 0.0, "absorption_of_a_small_sphere_in_water_um2_per_um3": {"400 to 700 nm": 28, "700 to 1350 nm": 4.2}, "mean_interband_ε2_from_800_to_2500_nm": 45}, "ground_state": {"method": "r²SCAN", "program": "dft", "energy_above_hull_meV_per_atom": 27, "magnetic_order": "none"}, "notes_on_the_results": {"notes": ["The free electrons' plasma energy is 4.29 eV (4.8 across c and 3.1 along c). The plasmon is given for light polarised across c, where the crystal conducts best. That polarisation's ε₁ first rises through zero at 4.00 eV, but with an ε₂ of 6.9 that is too damped to count as a plasmon. The lowest zero that is sharp, or has little loss, is the plasmon at 11.11 eV.", "Up to 8 eV, the mean ε₂ of the transitions between bands has a local peak of 7.3 at 3.6 eV. For light polarised across c, the ε₂ of the transitions between bands is already over 1 at 0.3 eV, the lowest energy that is looked at, so no onset is given. A clear window, in which it stays under 1 just above the plasmon, is looked for only where the plasmon lies under 5 eV.", "At 633 nm, depending on the polarisation, it reflects 61% across c and 66% along c, a contrast of 5 points.", "Between 0.5 and 5 eV, a small sphere of it in water absorbs with its most prominent peak at 3.08 eV, where its cross-section for each volume is 59 μm² per μm³ and ε is −3.1 + 5.4i for the polarisation that absorbs most. The sphere's plasmon needs ε₁ near −3.5 and a small ε₂.", "From 4.50 eV to 4.86 eV, ε₁ is negative for one polarisation and positive for another, and that is the widest of several such stretches. But to count as hyperbolic it has to be larger in size than ε₂ in both, and no such range is 0.05 eV wide. Within that stretch it comes nearest at 4.64 eV, where ε is −0.82 + 6.4i across c and 0.77 + 6.1i along c."]}, "run_times": {"this_property": ["r²SCAN single point with independent-particle optics (10 atoms, 294 k-points, 147-point k-mesh for the optics, 165 bands, k·p interpolation between the k-points): 2.2 min on 4 vCPUs (Intel Xeon)."]}}